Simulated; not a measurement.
{"formula": "In2Te5", "space_group": "Cc", "property": "second-order optical susceptibility", "method": {"name": "r²SCAN perturbation theory to third order, for the electrons at low frequency with the ions held, on the structure from r²SCAN+rVV10", "program": "The DFT code, with our own scripts for the figures over directions", "known_error": "The error of these figures isn't known, since our tests against measurement counted no such run."}, "notes": ["The response has local fields but no excitons, and keeps r²SCAN's own gap, which is about 1.2 eV on its k-mesh, though a mesh can miss the band edges.", "The values leave out spin–orbit coupling.", "The remaining notes are on the crystal's structure and ground state.", "Without spin–orbit coupling, a narrow gap in r²SCAN+rVV10 of a compound of Sb, Te, Hg or Tl can be too wide as well as too narrow."], "caution": "Some of these results are doubtful; see the notes after them.", "values": {"powder_d_pm_per_V": null, "largest_d_with_pump_and_harmonic_polarised_alike_pm_per_V": null}, "structure": {"cell": {"a": 4.338, "b": 16.612, "c": 13.643, "beta": 91.4}, "sites": [["In", "4a", 0, 0.0025, 0], ["In", "4a", 0.0141, 0.3848, 0.1695], ["Te", "4a", 0.0149, 0.0099, 0.7114], ["Te", "4a", 0.0264, 0.3064, 0.5896], ["Te", "4a", 0.4625, 0.3408, 0.4364], ["Te", "4a", 0.4863, 0.2699, 0.7405], ["Te", "4a", 0.4949, 0.1026, 0.4582]], "relaxed_in": "r²SCAN+rVV10", "starting_structure": "a calculated one from the Materials Project"}, "ground_state": {"method": "r²SCAN+rVV10", "program": "dft", "energy_above_hull_meV_per_atom": 0, "magnetic_order": "none"}, "notes_on_the_results": {"notes": ["This run failed a check, so its figures are only in these notes, as calculated, and aren't given as values. The program's own bound on the numerical error of its third-order response, in r²SCAN, stayed over a quarter of the largest entry on the meshes that were tried.", "d = χ⁽²⁾/2 in pm/V, with x along a, y along b and z normal to both: d₁₁ = −345, d₃₃ = +102, d₃₁ = +55.9, d₁₃ = −13.9, d₃₂ = +9.38, d₁₂ = −4.66, and symmetry gives the rest.", "Kurtz and Perry's root mean square over orientations, as for a powder, is 163 pm/V. With the pump and its harmonic polarised alike, d reaches 360 pm/V, at θ = 80° from z and φ = 180° from x.", "The electrons' refractive index at low frequency is 3.088 for light polarised along b; 3.278 at θ = 4° from z and φ = 180° from x; 3.878 at θ = 86° from z and φ = 0° from x (x lies along a, and z is normal to a and b). Miller's ratio, the powder's d over the cube of the mean susceptibility of 10.8, is 0.130 pm/V.", "The k-points, the basis and the real-space grids leave an error of up to about 100% of the largest entry of χ⁽²⁾. That is the program's own bound, whose part from the k-points was 2 to 25 times the true error in our tests."]}, "run_times": {"this_property": ["r²SCAN DFPT Raman tensors and χ⁽²⁾ with their ground state (14 atoms, 24 k-points, 96-point k-mesh for the field's response in a reduced basis): 31 min on 16 vCPUs (AMD EPYC).", "r²SCAN DFPT Raman tensors and χ⁽²⁾ with their ground state, stopped by an error (14 atoms, 147 k-points): 9.3 min on 16 vCPUs (AMD EPYC).", "Together these used 11 vCPU-hours."]}}